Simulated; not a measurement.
{"material": "amorphous La₉₅Zr₅ oxide", "nominal_atomic_percent": {"La": 37.62, "O": 60.4, "Zr": 1.98}, "how_its_cells_were_made": "The learned potential PET-MAD-S 1.6 cooled 6 melts of about 101 atoms (starting temperature 3600 to 3900 K) at 80 to 760 K/ps, with its pressure corrected to DFT's, to 45% of their starting temperature, and then to 300 K in a few ps. VASP, in r²SCAN+rVV10 without spin, then relaxed each glass's atoms and volume at 0 K. Springs kept the hot anions from pairing. So fast a quench leaves more disorder than a real glass has, and the composition may really crystallise or unmix.", "cell": "Number 1 of 6. One cell's values scatter about the glass's.", "atoms_in_the_cell": {"La": 38, "O": 61, "Zr": 2}, "structure": {"method": "A learned potential's quench, last relaxed in r²SCAN+rVV10 by our DFT code.", "cubic_cell_side_angstrom": 12.173, "positions_angstrom": {"La": [[6.63, 7.24, 12.09], [8.69, 4.38, 2.05], [7.28, 10.44, 5.25], [0.34, 1.85, 2.64], [3.01, 4.92, 3.44], [6.23, 7.22, 3.54], [5.35, 4.74, 6.84], [0.61, 8.53, 9.75], [3.01, 7.87, 1.06], [3.57, 1.31, 0.48], [0.73, 10.94, 0.5], [9.68, 8.55, 2.98], [1.37, 5.94, 7.22], [8.77, 6.1, 6.05], [5.58, 1.94, 3.65], [10.59, 8.98, 6.59], [7.05, 0.29, 11.04], [1.0, 8.42, 4.07], [10.73, 2.34, 11.41], [3.67, 8.91, 6.99], [5.09, 4.28, 0.18], [6.37, 10.39, 1.81], [3.95, 10.21, 10.51], [11.54, 3.17, 8.0], [7.26, 9.35, 8.69], [3.48, 2.81, 9.4], [2.37, 2.13, 5.87], [5.31, 0.37, 7.23], [3.22, 11.23, 3.6], [11.78, 5.8, 0.43], [9.5, 0.06, 2.19], [7.26, 3.43, 9.51], [1.22, 12.02, 8.81], [8.86, 2.22, 5.22], [9.34, 6.24, 9.74], [9.86, 12.14, 8.59], [11.63, 5.24, 4.12], [9.7, 9.63, 11.56]], "O": [[4.32, 6.43, 11.68], [2.54, 12.12, 10.97], [8.38, 10.65, 3.27], [7.8, 4.94, 7.86], [1.9, 3.66, 7.82], [4.24, 3.18, 2.07], [1.94, 9.63, 2.27], [9.59, 1.95, 7.36], [11.63, 11.03, 7.32], [1.23, 6.35, 1.97], [5.61, 2.56, 7.99], [10.79, 10.03, 1.43], [9.34, 4.4, 4.29], [0.36, 1.3, 6.82], [2.48, 9.67, 5.23], [2.47, 9.92, 8.7], [6.65, 5.48, 1.74], [4.16, 0.68, 5.07], [10.2, 6.29, 1.99], [5.02, 9.22, 0.3], [8.1, 8.1, 10.6], [5.01, 0.2, 2.12], [2.0, 9.15, 11.55], [1.18, 3.48, 4.03], [8.72, 10.56, 7.14], [0.3, 7.96, 7.51], [5.02, 8.25, 9.4], [3.14, 0.93, 7.92], [7.0, 0.85, 5.42], [4.18, 3.66, 5.1], [8.73, 1.67, 10.34], [1.32, 0.37, 4.44], [1.62, 6.29, 4.93], [9.07, 7.66, 7.9], [11.44, 10.18, 4.63], [11.62, 10.52, 10.48], [8.04, 2.16, 2.79], [2.98, 3.28, 11.58], [8.15, 11.37, 0.53], [10.69, 0.99, 4.25], [11.1, 3.65, 1.31], [8.5, 10.88, 9.95], [11.75, 1.37, 9.62], [5.73, 11.43, 9.48], [10.99, 7.46, 11.04], [11.37, 0.71, 0.88], [10.97, 7.39, 4.68], [2.02, 6.57, 9.6], [7.61, 8.29, 1.73], [6.61, 5.71, 5.24], [7.63, 5.13, 11.12], [3.84, 6.51, 7.44], [10.84, 4.33, 10.17], [1.95, 0.43, 1.79], [11.33, 4.96, 6.5], [5.5, 9.62, 3.79], [4.91, 4.76, 9.47], [5.67, 2.28, 11.2], [4.07, 6.86, 2.87], [5.63, 10.06, 6.94], [8.2, 8.19, 4.89]], "Zr": [[11.89, 12.0, 5.45], [3.99, 6.53, 9.62]]}}, "density": {"method": "The volume that VASP's r²SCAN+rVV10 gave after the learned potential's quench.", "known_error": "It was 4% from the measured density (root mean square) in 45 oxide glasses and dense films.", "g_per_cm3": 5.93}, "thermal_conductivity": {"method": "Calculated by the harmonic theory of Allen and Feldman, in r²SCAN+rVV10 without spin, by our plane-wave PAW DFT code. That relaxed the cell's atoms again at its volume, to 0.003 eV/Å, and found its force constants by perturbation theory, at 500 eV and Γ. They were interpolated to 4×4×4 wavevectors, with the long-ranged forces of the Born charges. A mode's diffusivity sums its couplings to the others by the heat flux, and we gave that sum's delta function a Gaussian's standard deviation of 0.77 meV, which is four spacings of the lower half of the modes. The modes have Bose–Einstein statistics, and the structure is frozen at every temperature. Anharmonicity, the long free paths of sound waves, any electrons' heat and a film's interfaces are left out.", "known_error": "It usually reads low, and it failed its check on films. For about 55 bulk oxide glasses at room temperature, it gave a median 0.8 of the measured value, and 0.65 to 1.1 for eight in ten. About a quarter of those were measured as diffusivities, which we multiplied by our own heat capacities. For 19 oxide and nitride films the median was 0.8 too, but that range was 0.5 to 1.6, and it predicted the changes between one laboratory's films no better than assuming none. In–Zn and In–Ga–Zn oxides read 0.45 to 0.75, and no oxide of Hf or Zr could be checked. Other temperatures are nearly unchecked, and the cold values can be much lower still, as Si₃N₄'s was at 100 K.", "at_300_k_w_per_m_k": 0.691, "along_x_y_and_z_at_300_k_w_per_m_k": [0.675, 0.7, 0.698], "by_temperature_w_per_m_k": {"100 K": 0.424, "150 K": 0.544, "200 K": 0.617, "250 K": 0.662, "300 K": 0.691, "400 K": 0.725, "500 K": 0.742, "600 K": 0.752}}, "dielectric_response": {"method": "Perturbation theory in r²SCAN+rVV10 by our DFT code, on a shifted 2×2×2 mesh, with the ions' part from the harmonic modes at Γ. One soft mode can dominate that part in a cell.", "known_error": "These weren't themselves checked against measurements. In 356 oxide cells both constants were a median 2% above those of a method in VASP, whose static constant erred by about 25% against measured oxides. That one was 1.6 to 1.8 times too high for five of nine films with much La or Zr, and only 0.4 to 0.6 of the four highest measured constants, those of Nb₂O₅, SrTa₂O₆, LaLuO₃ and a bismuth borate.", "electronic_dielectric_constant": 4.15, "static_dielectric_constant": 21.8, "mean_born_charges_e": {"La": 4.02, "O": -2.65, "Zr": 4.49}}, "notes_on_the_results": {"remarks": ["4 of the 6 melts showed Bragg peaks at first, and ended amorphous only when cooled again, faster."]}, "run_times": ["r²SCAN+rVV10 relaxation, perturbation theory with a field and Allen–Feldman sums in our DFT code (101 atoms): 936 s on 16 vCPUs (AMD EPYC)."]}